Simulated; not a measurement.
{"formula": "CsCuTe", "space_group": "C2/m", "property": "relaxed structure and formation energy", "method": {"name": "r²SCAN+rVV10", "program": "dft"}, "notes": ["A learned potential took the relaxation's first steps, and DFT finished it. No distortion of lower symmetry was looked for, except any that an order of spins or orbitals brings, so the crystal may be unstable against one.", "The values with spin–orbit coupling rest on a further run, with no atom moved. All the others leave it out.", "The hull is built from a list of measured and predicted phases of these elements, in the same method. Most of those were relaxed by a learned potential and then loosely by DFT, which in a few left the potential's cell as it was.", "In our tests the cohesive energies of 22 transition metals missed by 0.4 eV per atom on average, and a compound carries its elements' errors in proportion.", "The formation energy is relative to bcc Cs, fcc Cu and trigonal Te.", "r²SCAN+rVV10 puts Cu's and Ag's filled d levels too high, so such a compound's gap is typically 0.6 to 1.1 eV too narrow, and can close."], "values": {"formation_energy_eV_per_atom": -0.738, "energy_above_hull_meV_per_atom": 0, "cohesive_energy_eV_per_atom": 3.21, "band_gap_eV": 1.11, "gap_is_direct": false, "least_direct_gap_eV": 1.15, "density_g_per_cm3": 5.25, "volume_Å3_per_atom": 34.17, "magnetic_order": "none", "formation_energy_with_spin_orbit_eV_per_atom": -0.732, "band_gap_with_spin_orbit_eV": 1.1, "least_direct_gap_with_spin_orbit_eV": 1.13, "dimensions_of_bonding": 3, "is_polar": false, "nearest_neighbours_Å": {"Cu–Cu": 2.52, "Cu–Te": 2.58, "Cs–Cu": 3.39}, "neighbours": {"Cs": "4 Cu (1 at 3.39, 2 at 3.98 and 1 at 4.14 Å), 7 Te at 3.85 to 4.21 Å and 4 Cs (1 at 4.29, 1 at 4.33 and 2 at 4.36 Å)", "Cu": "2 Cu at 2.52 Å, 3 Te (2 at 2.58 and 1 at 2.61 Å) and 4 Cs (1 at 3.39, 2 at 3.98 and 1 at 4.14 Å)", "Te": "3 Cu (2 at 2.58 and 1 at 2.61 Å) and 7 Cs at 3.85 to 4.21 Å"}, "lowest_mixture_of_other_formulas": [{"formula": "Cs2Te2", "space_group": "Pbam", "share_of_atoms": 0.667, "formation_energy_eV_per_atom": -1.103, "structure_is_from": "the Materials Project"}, {"formula": "Cu", "share_of_atoms": 0.333}], "energy_above_that_mixture_meV_per_atom": -2}, "structure": {"cell": {"a": 14.39, "b": 4.357, "c": 6.713, "beta": 103.01}, "sites": [["Cs", "4i", 0.0966, 0, 0.2985], ["Cu", "4i", 0.2173, 0, 0.9199], ["Te", "4i", 0.3693, 0, 0.2176]], "relaxed_in": "r²SCAN+rVV10", "before_relaxation": {"source": "a calculated one from the Open Quantum Materials Database", "space_group": "C2/m", "cell": {"a": 14.683, "b": 4.415, "c": 6.893, "beta": 103.94}, "sites": [["Cs", "4i", 0.0975, 0, 0.3026], ["Cu", "4i", 0.2164, 0, 0.9212], ["Te", "4i", 0.3688, 0, 0.2171]]}}, "notes_on_the_results": {"notes": ["Through its 3 Te, Cu shares edges with 2 Cu, and corners with 2 Cu (Cu–Te–Cu 116°). That count leaves out Cs.", "Only estimates put some other structures of this formula higher, so one may still be lower. They rest partly on a stored DFT result in the DFT code's r²SCAN, shifted by a fit to the scale of the DFT code's r²SCAN+rVV10, and partly on structures that a learned potential relaxed, and DFT didn't. The nearest are in space groups P6_3/mmc, Pmma and P4/nmm, and are estimated to lie about 50, 75 and 135 meV per atom higher.", "The relaxed crystal is itself among the listed phases, one from OQMD.", "No moments survive from a start with parallel spins.", "The band gap is indirect, from the zone-boundary point k = (1, 0, 0) to Γ. The least direct gap lies at Γ. Here k is in the reciprocal axes of the conventional cell."], "on_the_method": {"known_error": "On compounds with a large volume per atom in our tests, it missed measured formation enthalpies by 0.06 eV per atom and volumes by 1.7% on average. Its competing phases and elements may have used any of our builds. Put on one zero, their energies agreed within 0.13 meV per atom in nine of ten, but about one magnetic run in fifty ended in another state."}}, "run_times": {"relaxation_and_ground_state": ["The learned potential PET-MAD, first guess at the structure, which DFT may not use (6 atoms): 15 s on 4 vCPUs (AMD EPYC).", "r²SCAN+rVV10 single point, 3 runs (6 atoms): from 6 s (36 k-points) to 16 s (200 k-points) on 4 vCPUs, summing to 35 s.", "r²SCAN+rVV10 relaxation (6 atoms, 120 k-points, 7 steps): 8 s on 16 vCPUs (AMD EPYC).", "r²SCAN+rVV10 single point with band energies, 2 runs (6 atoms, 64 k-points): 9 s (bands at 10 k-points) and 18 s (bands at 88 k-points) on 4 vCPUs (AMD EPYC).", "r²SCAN+rVV10+SOC single point with band energies (6 atoms, 36 k-points, bands at 10 k-points): 7 s on 16 vCPUs (AMD EPYC).", "Together these used 9.1 vCPU-minutes."]}}